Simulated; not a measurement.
{"formula": "PdPtF5", "space_group": "C2/c", "property": "electric field gradients and quadrupole couplings", "method": {"name": "r²SCAN", "program": "dft", "known_error": "In our tests on 74 crystals, none a known magnet or with a U, 83 quadrupole couplings lay typically 10% from the measured ones, but small ones can be far off, and in four salts with nearly degenerate d orbitals Fe's Mössbauer splittings were mostly 1.6 to 3 times too large."}, "notes": ["The gradients are for atoms at rest. Vzz is the tensor's principal value of largest size. A site's number counts its element's sites in the structure's order.", "Spin–orbit coupling is left out, which can move the gradients at and beside Pt. In our tests it moved some heavy elements' by next to nothing, and Bi's in Bi₂Se₃ by over half.", "The gradients are those of the magnetic state, whose order, uneven filling of the orbitals or slight distortion can give a site a gradient or an asymmetry that the structure's symmetry forbids. Where it makes a site's atoms differ, the largest is given.", "The remaining notes are on the crystal's structure and ground state.", "A non-collinear magnetic order, of which none was calculated, may be lower.", "Without a U, r²SCAN can turn an insulating oxide or halide with moments into a metal.", "r²SCAN can give a metal moments that are too large, or that the real one lacks, and can choose the wrong order."], "caution": "Some of these results are doubtful; see the notes after them.", "values": {"sites": {"Pd": {"Vzz_1e21_V_per_m2": null}, "Pt": {"Vzz_1e21_V_per_m2": null}, "F1": {"Vzz_1e21_V_per_m2": 22.5, "asymmetry": 0.23, "Vzz_axis": "at 15° to its shortest bond (to Pd)"}, "F2": {"Vzz_1e21_V_per_m2": 20.6, "asymmetry": 0.47, "Vzz_axis": "towards a neighbouring Pt"}, "F3": {"Vzz_1e21_V_per_m2": 19.8, "asymmetry": 0.51, "Vzz_axis": "towards a neighbouring Pt"}}}, "structure": {"cell": {"a": 7.783, "b": 11.347, "c": 5.342, "beta": 109.68}, "sites": [["Pd", "4c", 0.25, 0.25, 0], ["Pt", "4e", 0, 0.0238, 0.25], ["F", "4e", 0, 0.7034, 0.25], ["F", "8f", 0.1803, 0.1486, 0.3019], ["F", "8f", 0.2052, 0.0871, 0.8084]], "relaxed_in": "r²SCAN", "starting_structure": "a calculated one from the Alexandria database"}, "ground_state": {"method": "r²SCAN", "program": "dft", "energy_above_hull_meV_per_atom": 107, "magnetic_order": "antiferromagnetic"}, "notes_on_the_results": {"notes": ["In 10²¹ V/m², Vzz comes out as −5.63 (asymmetry 0.53) at Pd and +4.78 (asymmetry 0.16) at Pt. That isn't given as a value, since it's what is left of large parts that cancel, on which our codes have disagreed.", "By Löwdin's projections, F1's p orbital along the axis of Vzz holds 1.65 electrons, and the two across it 1.97 each on average; F2's p orbital along the axis of Vzz holds 1.66 electrons, and the two across it 1.95 each on average; F3's p orbital along the axis of Vzz holds 1.68 electrons, and the two across it 1.94 each on average. These counts move charge from anions to cations, so they compare only between sites with like neighbours, and to about 0.03 electron. In our tests such counts followed large changes of a gradient, but not always those of about 10%."]}, "run_times": {"this_property": ["r²SCAN single point with electric field gradients, 2 runs (28 atoms, spin-polarised): 1.7 min (126 k-points) and 2.1 min (210 k-points) on 16 vCPUs (AMD EPYC).", "r²SCAN single point (28 atoms, 288 k-points, spin-polarised): 3.0 min on 16 vCPUs (AMD EPYC).", "Together these used 1.8 vCPU-hours."]}}